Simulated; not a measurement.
{"formula": "Ag6PtF12", "space_group": "R-3", "property": "orbital make-up of the electronic states", "method": {"name": "r²SCAN, with Löwdin's projections of the states", "program": "our DFT code", "known_error": "In our tests on 61 crystals, our DFT code and VASP agreed within 0.05 eV on a centre and 1 point on a share nine times in ten, but another choice of orbitals often changes a share by 10 to 60% of itself, and typically moves a centre by 0.1 eV, or by 0.3 for an early metal's d and 0.7 for a metal's p."}, "notes": ["Our DFT code projects the states on free atoms' orbitals, made orthogonal by Löwdin's method, and our own script averages over energy, so counts and shares are approximate.", "A shell's centre is the mean energy of the middle 80% of its filled states, over all its element's atoms, and its marks are the means around their 10% and 90% points. Its count includes its share of the bonds, so a formally empty shell has one too.", "What a shell has below the lowest energy that is counted, as in the 2s bands of N, O and F, is left out, so its count can be short.", "Energies are from the Fermi level, and states are counted down to −12 eV. A shell may have gaps between its marks, so its centre is a mean and needn't be a level. Weight in a distant band can pull a mark far out, and the centre too.", "Densities of states are of both spins, and are converged to about 5%, except beside narrow peaks and in dips. Those at the Fermi level are averaged over about 0.1 eV, so beside a steep edge they take in its tail.", "The rest of the states lies in shells that aren't named, such as most elements' outer s, or in no orbital, as between the atoms. Most metals' empty p shells aren't projected on, so their neighbours' counts and shares take in part of that weight.", "These states are calculated without spin–orbit coupling, which would split Pt 5d.", "The remaining notes are on the crystal's structure and ground state.", "Without a U, r²SCAN can turn an insulating oxide or halide with moments into a metal.", "r²SCAN can give a metal moments that are too large, or that the real one lacks, and can choose the wrong order."], "values": {"filled_shells": {"Ag 4d": {"electrons_per_atom": 9.7, "centre_eV": -1.73, "lower_mark_eV": -4.0, "upper_mark_eV": -0.7}, "Pt 5d": {"electrons_per_atom": 7.4, "centre_eV": -4.35, "lower_mark_eV": -7.7, "upper_mark_eV": -1.3}, "F 2p": {"electrons_per_atom": 5.6, "centre_eV": -4.46, "lower_mark_eV": -6.4, "upper_mark_eV": -1.9}}, "states_at_the_fermi_level_per_eV_per_atom": 0.39, "mean_states_per_eV_per_atom_in_ranges_from_the_fermi_level": {"−1.5 to 0 eV": 0.95, "−0.3 to 0 eV": 0.39, "0 to 0.3 eV": 0.35, "0 to 1.5 eV": 0.071}, "shares_at_the_fermi_level_percent": {"Ag 4d": 66, "F 2p": 28, "Pt 5d": 1, "the rest": 4}, "states_at_the_fermi_level_per_eV_per_atom_of_its_element": {"Ag 4d": 0.82, "Pt 5d": 0.11, "F 2p": 0.17}}, "structure": {"cell": {"a": 10.058, "c": 9.688}, "sites": [["Ag", "18f", 0.0394, 0.2494, 0.6482], ["Pt", "3a", 0, 0, 0], ["F", "18f", 0.0198, 0.229, 0.3965], ["F", "18f", 0.0599, 0.1839, 0.8898]], "relaxed_in": "r²SCAN", "starting_structure": "a calculated one from the Alexandria database"}, "ground_state": {"method": "r²SCAN", "program": "our DFT code", "energy_above_hull_meV_per_atom": 0, "magnetic_order": "ferromagnetic"}, "notes_on_the_results": {"notes": ["Within 1.5 eV of the Fermi level the density of states, per eV and atom and averaged over about 0.1 eV, is highest (2.55) at the lower end of that range. Within 1.5 eV of the Fermi level it is lowest (0.000) at +1.05 eV.", "The remaining notes are on the crystal's structure and ground state.", "The ground state's Fermi level lies about 0.3 eV below a gap of about 1.5 eV, with 2 holes between them for every 19 atoms."]}, "run_times": {"this_property": ["Our DFT code, r²SCAN single point with density of states (19 atoms, 6×6×6 k-mesh, 10×10×10 k-mesh for the density of states, spin-polarised): 70 s on 16 vCPUs (AMD EPYC)."]}}